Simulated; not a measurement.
{"formula": "La2ScAlO6", "space_group": "P2_1/c", "property": "elastic stiffness", "method": {"name": "r²SCAN, from the stresses under strains of about 1% with the atoms relaxed, at 0 K", "program": "dft", "known_error": "In our tests of r²SCAN on semiconductors and insulators without moments, the bulk modulus was typically 6% from the measured one (167 crystals), and the shear modulus 4%, mostly too high (57)."}, "notes": ["The constants are the independent ones, in Voigt's notation, with x along a and y in the plane of a and b.", "The first three moduli are a polycrystal's, as Hill's means of Reuss's and Voigt's bounds, and they give the sound speeds and the Debye temperature. The hydrostatic bulk modulus is a single crystal's, in the limit of zero pressure. The minimum conductivity is Cahill's estimate of what vibrations alone would carry in the same solid fully disordered, at high temperature, and isn't the crystal's.", "An elastically stable crystal can still have unstable vibrations.", "The remaining notes are on the crystal's structure and ground state.", "The gap in r²SCAN is typically 20 to 30% too narrow, by our tests."], "values": {"bulk_modulus_GPa": 178, "shear_modulus_GPa": 97.0, "young_modulus_GPa": 246, "poisson_ratio": 0.27, "elastically_stable": true, "elastic_constants_GPa": {"C11": 337, "C12": 120, "C13": 132, "C22": 283, "C23": 99.7, "C33": 293, "C44": 102, "C55": 106, "C66": 93.0, "C15": -0.6, "C25": 9.7, "C35": -11.4, "C46": 9.1}, "density_g_per_cm3": 6.12, "hydrostatic_bulk_modulus_GPa": 177, "bulk_modulus_bounds_GPa": [177, 179], "shear_modulus_bounds_GPa": [96.3, 97.7], "universal_anisotropy_index": 0.08, "bulk_over_shear_modulus": 1.84, "young_moduli_along_x_y_z_GPa": [255, 227, 228], "linear_compressibilities_along_x_y_z_per_TPa": [1.38, 2.23, 2.04], "longitudinal_sound_speed_km_per_s": 7.09, "transverse_sound_speed_km_per_s": 3.98, "mean_sound_speed_km_per_s": 4.43, "debye_temperature_K": 575, "minimum_lattice_thermal_conductivity_W_per_m_K": 1.6}, "structure": {"cell": {"a": 5.555, "b": 5.548, "c": 9.593, "beta": 125.12}, "sites": [["La", "4e", 0.257, 0.0227, 0.7509], ["Sc", "2a", 0, 0, 0], ["Al", "2d", 0.5, 0, 0.5], ["O", "4e", 0.1869, 0.0118, 0.2605], ["O", "4e", 0.2743, 0.7136, 0.0391], ["O", "4e", 0.3273, 0.2322, 0.0394]], "relaxed_in": "r²SCAN", "starting_structure": "a calculated one from the Alexandria database"}, "ground_state": {"method": "r²SCAN", "program": "dft", "energy_above_hull_meV_per_atom": 17, "magnetic_order": "none"}, "run_times": {"this_property": ["r²SCAN relaxation in a fixed cell for the elastic constants, 9 runs (20 atoms, 72 k-points): from 8 s (1 step) to 26 s (5 steps) on 16 vCPUs (AMD EPYC), summing to 2.5 min."]}}